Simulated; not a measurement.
{"formula": "RhCuSi", "space_group": "P4/nmm", "property": "Bader charges", "method": {"name": "r²SCAN, with Bader's analysis of the density", "program": "our DFT code", "known_error": "In our tests on over 100 crystals, our DFT code's and VASP's mean charges of an element differed by 0.01 e in the median, and by about 0.3 e at most, in perchlorates, where our DFT code's match a calculation with all the electrons."}, "notes": ["A Bader charge is not an oxidation state: in a salt it's usually smaller, and in an alloy it also counts how the atoms share the space.", "Our own script averages the atoms' charges, and gives any maximum of the density on a bond between two like atoms of a non-metal or metalloid to those atoms.", "Electrons between the atoms, as in an electride, count as an atom's unless the density has a maximum there."], "values": {"mean_charges_e": {"Rh": -0.57, "Cu": -0.02, "Si": 0.59}, "mean_basin_volumes_Å3": {"Rh": 16.2, "Cu": 10.7, "Si": 10.8}}, "structure": {"origin_choice": 2, "cell": {"a": 3.49, "c": 6.179}, "sites": [["Rh", "2c", 0.25, 0.25, 0.3514], ["Cu", "2a", 0.75, 0.25, 0], ["Si", "2c", 0.25, 0.25, 0.7266]], "relaxed_in": "r²SCAN", "starting_structure": "a calculated one from the Alexandria database"}, "ground_state": {"method": "r²SCAN", "program": "our DFT code", "energy_above_hull_meV_per_atom": 35, "magnetic_order": "none"}, "run_times": {"this_property": ["Our DFT code, r²SCAN single point with Bader charges (6 atoms, 1,152 k-points): 22 s on 4 vCPUs (AMD EPYC)."]}}